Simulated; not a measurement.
{"formula": "CuAuGe", "space_group": "P4/nmm", "property": "Bader charges", "method": {"name": "r²SCAN, with Bader's analysis of the density", "program": "our DFT code", "known_error": "In our tests on over 100 crystals, our DFT code's and VASP's mean charges of an element differed by 0.01 e in the median, and by about 0.3 e at most, in perchlorates, where our DFT code's match a calculation with all the electrons."}, "notes": ["A Bader charge is not an oxidation state: in a salt it's usually smaller, and in an alloy it also counts how the atoms share the space.", "Our own script averages the atoms' charges, and gives any maximum of the density on a bond between two like atoms of a non-metal or metalloid to those atoms.", "Electrons between the atoms, as in an electride, count as an atom's unless the density has a maximum there.", "The values leave out spin–orbit coupling."], "structure": {"origin_choice": 2, "cell": {"a": 3.929, "c": 6.203}, "sites": [["Cu", "2a", 0.75, 0.25, 0], ["Au", "2c", 0.25, 0.25, 0.296], ["Ge", "2c", 0.25, 0.25, 0.7139]], "relaxed_in": "r²SCAN", "starting_structure": "a calculated one from the Alexandria database"}, "values": {"mean_charges_e": {"Cu": 0.23, "Au": -0.51, "Ge": 0.29}, "mean_basin_volumes_Å3": {"Cu": 11.3, "Au": 20.8, "Ge": 15.7}}, "ground_state": {"method": "r²SCAN", "program": "our DFT code", "energy_above_hull_meV_per_atom": 113, "magnetic_order": "none"}, "run_times": {"this_property": ["Our DFT code, r²SCAN single point with Bader charges (6 atoms, 968 k-points): 14 s on 4 vCPUs (AMD EPYC)."]}}